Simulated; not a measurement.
{"film": "amorphous In–Ga–Zn oxide (In:Ga:Zn = 2:2:1)", "defect": "one added H", "series": "Added H atoms in amorphous In–Ga–Zn oxide (In:Ga:Zn = 2:2:1), from site to site", "method": "Plane-wave PAW DFT in our DFT code, at the one k-point (¼, ¼, ¼) and at the film's own fixed lattice. r²SCAN found the structures, with the middle of a smooth cutoff at 330 eV in the searches and then at 540 eV. HSE06, DD-PBE0 and HISS are single points at those structures, at 510 eV. DD-PBE0 has 1/ε∞ = 0.278 of exact exchange, by the film's calculated ε∞, and HISS is a double range-separated hybrid. An even number of electrons was relaxed without spin, and then tested for a lower magnetic state in r²SCAN, but in the hybrids only at saddles with a narrow gap. \"HSE06, relaxed\" is no single point, but has each structure converged again in HSE06. At each charge DFT relaxed starting structures about the site, and for a full shell that stayed there a learned potential proposed more. The lowest form at the site was taken, which needn't be the lowest in the cell. Where hops were searched, it then settled, step by step, into any lower minimum that it reaches with its electrons kept, either over less than 0.2 eV or, if that minimum is no hop away, by a way no higher than its lowest hop. Values are for the settled form unless they say otherwise. H was searched throughout one sphere, of radius 3.5 Å about an O, so its forms lie at different places. At +1 it's a hydroxyl. At −1 it was searched as H⁻ on metal, and separately as a hydroxyl beside two electrons that metals trap within 4.2 Å of the H, and a level takes the lower of those in each method unless it says otherwise. That second search mostly began by drawing two metals together as the O between them made way. It had no learned potential, hops or settling, so how fast its form arises is unknown, and charge 0 wasn't started from it. A hop moves an O or H by over 1.5 Å to another site, or changes what an H is bonded to. It keeps any trapped electrons at every minimum and saddle on its way, and in r²SCAN has a barrier back of at least 0.15 eV. Its barrier is r²SCAN's highest saddle over the start, with no zero-point energy or correction for images. Where it has several, those within 0.1 eV of that one were tested too, and some lower ones, as where its prefactor is large. Its rate adds the waiting time over any of them that lengthens the wait by a quarter or more in some method. An untested one may still be the slowest. A rate is along that one way, and counts no time in any minimum but the start. A hop's end may fall further. A single hop may be undone, so these aren't the activation energies of diffusion. Climbing-image nudged elastic bands (NEBs) ran towards the likeliest neighbouring minima. A saddle was sought at each hump, and any that converged was relaxed down both sides, until saddles, or NEBs with no hump, joined the two ends, or a few rounds had run. The lowest hops found are given, with each sort of end in turn. Rates are from harmonic transition-state theory with quantum modes and no thermal expansion, times Skodje and Truhlar's tunnelling factor for a parabolic barrier. A prefactor is one saddle's rate divided by exp(−barrier/kT), so it includes the zero-point energy, which the barrier leaves out. Every method's rate has r²SCAN's prefactor, in which any other mode within 15 cm⁻¹ of zero counts as 15. The modes are the whole cell's, at the lower cutoff. Structures and charges are r²SCAN's. In, Ga and Zn count as bonded to O within 2.65, 2.35 and 2.5 Å, and to H within 2.45, 2.2 and 2.25. A bond to O is broken or made if it passes that by 0.15 Å on both sides. Coordinates are in Å from the O, the vacant site, the H or the middle of two H.", "film's_making": "The film is modelled by 8 cubic, periodic and stoichiometric cells of 168 atoms, with no surface and no hydrogen of their own. A learned potential cooled each from a melt, at 10 K/ps from 1,900 to 700 K, at no pressure. r²SCAN relaxed the cells to zero pressure, though a cube keeps a shear stress of about 1 GPa, and aged them: it put a vacancy (neutral, and +2) or a proton at each O, or a hydride beside each metal atom, relaxed, undid that and relaxed again, and kept any form that was over 0.04 eV lower with no O–O or metal–metal bond. A wider search can still find lower ones. A sputtered or ALD film isn't made so, and its structure may differ.", "known_errors": "At 34 sites r²SCAN's search was repeated with twice the effort and another seed. Of their 50 lowest barriers, 37 stayed within 0.05 eV. The rest moved by a median of 24%, and three several-fold, mostly as the defect began in another form. At the full cutoff and with opposite finite differences, 12 hops' r²SCAN prefactors moved by 0.08 of a decade (root mean square; 20%), but the harmonic approximation itself wasn't tested. Converged again in cells eight times as large, in r²SCAN at the lower cutoff, 61 barriers moved by 0.10 eV (root mean square; 12% of their mean), and most where the defect rearranges the film widely. Nine more had saddles whose filled level lay over r²SCAN's conduction edge or within 0.3 eV of it, and at least four of those ionised. Even with their electrons kept at the defect, the nine fell by 25% on average (17% in HSE06 at those structures), and two by over 75%. At the same structures, 31 r²SCAN barriers differed in VASP by 0.05 eV (root mean square; 6%). Against the RPA at the same structures, 36 barriers of defects with H were on average 12% lower in r²SCAN, and 7 to 8% in HSE06 and DD-PBE0, while HISS's scattered by 12%. For 24 of bare vacancies, the root mean square difference was 5% in HSE06 and DD-PBE0, 10% in r²SCAN and 14% in HISS. ", "lab_check": "We found no measurement of single hops in a film, or of H⁻'s, so only H⁺'s long-range diffusion was tested. For H⁺ in crystalline In₂O₃, HSE06's diffusivity at 450 °C was 6 times the measured one, within our bar of 30 times, but its activation energy was 44% (0.21 eV) too high, which misses our bar of 25%. In amorphous InGaZnO₄, HSE06's diffusivity (a geometric mean of eight cells) was off from four measured ones by a factor of 12 (from the logarithms' root mean square), within the bar of 30, being about 12 times too low at 100 °C and 19 times too high at 400. Its activation energy was 54% (0.44 eV) over the slope through those four, which misses the bar of 25%, and the other methods' were 46 to 68% over. The search was widened after the first comparison, in which HSE06 had a factor of 14 and 61%. The four are from one study, by way of a later paper's figure, of films rich in H whose ratio we took to be 1:1:1, and don't lie on one line: deuterium's slope up to 200 °C is 0.89 eV, and H's from 300 °C is 1.29. In crystalline ZnO, where we set no bar as measured slopes disagree, HSE06's diffusivity at 300 °C was about 85 times two measured ones, which traps may lower. Models of films' anneals and transistors' drift that were built on like calculations have missed their tests against measurements.", "cell": {"atoms": "In28 Ga28 Zn14 O98", "side_Å": 12.9, "film's_density_g/cm³": 5.88}, "site": "cell 2, site 108, an O that was chosen at random, apart from its cell's others", "charges": [{"charge": "+1", "start": {"hydrogen_is": "a hydroxyl", "hydrogen": [{"nearest_O_Å": 0.995, "next_O_Å": 1.74, "between_those_O_Å": 2.67, "nearest_O's_metals": "Ga at 1.92 Å (5 O), Zn at 2.00 Å (4 O)", "Bader_charge_e": 0.63}]}, "search": "39 relaxations at neighbouring places, 45 NEBs and 51 saddles", "hops": [{"hop": "the proton moves to another O", "saddles_on_the_way": 2, "at_the_highest": "H turns on its O", "H_moves_Å": [3.19], "film's_change": {"furthest_move": "Zn by 0.89 Å", "move_over_0.5_Å": "1 Zn and 1 O", "bonds_broken": "1 Zn–O", "bonds_made": "1 In–O, 1 Ga–O and 1 Zn–O"}, "saddle": {"its_unstable_mode_moves_most": "H", "hydrogen": [{"nearest_O_Å": 0.969, "next_O_Å": 2.07, "between_those_O_Å": 2.83, "nearest_O's_metals": "Ga at 1.88 Å (5 O), Zn at 2.00 Å (4 O)", "Bader_charge_e": 0.57}], "atoms_within_3.5_Å_of_the_moving_H_xyz": "H 0.00 0.00 0.00; O -0.14 0.21 -0.93; O 1.11 -1.44 0.99; Ga 1.32 1.39 -1.14; Zn -1.31 -1.40 -1.16; O 1.66 1.55 1.04; Ga -0.36 -1.35 2.07; O -1.74 -1.73 0.83; O -1.12 2.54 0.58; O -0.45 0.24 2.93; In 2.77 -0.22 1.26; In 0.06 2.17 2.22; O 2.98 0.46 -0.91; O 0.02 -2.77 -1.86; O -3.37 0.37 0.09", "imaginary_wavenumber_cm⁻¹": 456}, "end": {"hydrogen_is": "a hydroxyl", "hydrogen": [{"nearest_O_Å": 0.982, "next_O_Å": 1.98, "between_those_O_Å": 2.95, "nearest_O's_metals": "Ga at 1.90 Å (5 O), In at 2.23 Å (6 O)", "Bader_charge_e": 0.59}]}, "end_over_the_start_eV": {"r²SCAN": 0.16, "HSE06": 0.15, "DD-PBE0": 0.15, "HISS": 0.12, "HSE06, relaxed": 0.14}, "barrier_eV": {"r²SCAN": 0.69, "HSE06": 0.7, "DD-PBE0": 0.69, "HISS": 0.66, "HSE06, relaxed": 0.7}, "barrier's_range_across_methods": {"eV": 0.04, "percent_of_their_mean": 6}, "zero-point_change_eV": 0.0, "other_saddles_that_slow_it": [{"over_r²SCAN's_highest_eV": {"r²SCAN": -0.1, "HSE06": -0.08, "DD-PBE0": -0.05, "HISS": 0.04}, "imaginary_wavenumber_cm⁻¹": 680, "zero-point_change_eV": -0.11, "prefactor_THz": {"100 °C": 160.0, "250 °C": 59.0, "400 °C": 35.0}}], "rates": {"100 °C": {"prefactor_THz": 9.6, "log10_of_the_rate_per_second": {"r²SCAN": 3.7, "HSE06": 3.5, "DD-PBE0": 3.7, "HISS": 4.0, "HSE06, relaxed": 3.5}, "range_in_decades": 0.5, "H's_rate_over_D's": 1.3}, "250 °C": {"prefactor_THz": 11.0, "log10_of_the_rate_per_second": {"r²SCAN": 6.4, "HSE06": 6.3, "DD-PBE0": 6.4, "HISS": 6.5, "HSE06, relaxed": 6.3}, "range_in_decades": 0.2, "H's_rate_over_D's": 1.3}, "400 °C": {"prefactor_THz": 12.0, "log10_of_the_rate_per_second": {"r²SCAN": 7.9, "HSE06": 7.8, "DD-PBE0": 7.8, "HISS": 7.9, "HSE06, relaxed": 7.8}, "range_in_decades": 0.1, "H's_rate_over_D's": 1.3}}, "notes": ["Its rates, and H's over D's (in r²SCAN), count the other saddle given too, while the barrier and the prefactor beside them are those of r²SCAN's highest alone. A height over it is from single points at both saddles, as the search left them, with spin tested only at a narrow gap. Relaxed HSE06 takes HSE06's."]}, {"hop": "the proton moves to another O", "saddles_on_the_way": 1, "H_moves_Å": [1.59], "film's_change": {"furthest_move": "O by 0.37 Å", "bonds_made": "1 Ga–O"}, "saddle": {"its_unstable_mode_moves_most": "H", "hydrogen": [{"nearest_O_Å": 1.24, "next_O_Å": 1.29, "between_those_O_Å": 2.52, "nearest_O's_metals": "Ga at 1.86 Å (4 O), In at 2.23 Å (6 O), In at 2.41 Å (7 O)", "Bader_charge_e": 0.62}], "atoms_within_3.5_Å_of_the_moving_H_xyz": "H 0.00 0.00 0.00; O -1.09 -0.15 0.56; O 1.14 -0.12 -0.60; Zn 0.72 -2.05 -0.38; O 0.75 2.01 1.31; In -1.26 1.87 1.52; Ga -2.64 -0.75 -0.27; O 0.17 -2.32 1.59; O -1.80 2.06 -0.70; Ga 2.88 0.75 -0.26; Ga 1.50 0.30 -2.73; O -0.84 -2.79 -1.39; In -1.62 -1.44 2.52; Ga -0.82 2.64 -2.12", "imaginary_wavenumber_cm⁻¹": 1255}, "end": {"hydrogen_is": "a hydroxyl", "hydrogen": [{"nearest_O_Å": 0.978, "next_O_Å": 2.23, "between_those_O_Å": 3.2, "nearest_O's_metals": "Ga at 1.88 Å (4 O), In at 2.27 Å (6 O), In at 2.34 Å (7 O)", "Bader_charge_e": 0.62}]}, "end_over_the_start_eV": {"r²SCAN": 0.55, "HSE06": 0.57, "DD-PBE0": 0.57, "HISS": 0.57, "HSE06, relaxed": 0.57}, "barrier_eV": {"r²SCAN": 0.95, "HSE06": 0.99, "DD-PBE0": 1.01, "HISS": 1.09, "HSE06, relaxed": 0.98}, "barrier's_range_across_methods": {"eV": 0.14, "percent_of_their_mean": 14}, "zero-point_change_eV": -0.14, "rates": {"100 °C": {"prefactor_THz": 2400.0, "log10_of_the_rate_per_second": {"r²SCAN": 2.5, "HSE06": 2.1, "DD-PBE0": 1.7, "HISS": 0.6, "HSE06, relaxed": 2.1}, "range_in_decades": 1.9, "H's_rate_over_D's": 6.7}, "250 °C": {"prefactor_THz": 450.0, "log10_of_the_rate_per_second": {"r²SCAN": 5.5, "HSE06": 5.2, "DD-PBE0": 4.9, "HISS": 4.1, "HSE06, relaxed": 5.2}, "range_in_decades": 1.4, "H's_rate_over_D's": 3.4}, "400 °C": {"prefactor_THz": 210.0, "log10_of_the_rate_per_second": {"r²SCAN": 7.2, "HSE06": 6.9, "DD-PBE0": 6.7, "HISS": 6.1, "HSE06, relaxed": 7.0}, "range_in_decades": 1.0, "H's_rate_over_D's": 2.5}}}, {"hop": "the proton moves to another O", "saddles_on_the_way": 2, "H_moves_Å": [4.07], "film's_change": {"furthest_move": "O by 0.69 Å", "move_over_0.5_Å": "1 O", "bonds_broken": "1 In–O and 2 Ga–O", "bonds_made": "1 In–O and 1 Ga–O"}, "saddle": {"its_unstable_mode_moves_most": "H", "hydrogen": [{"nearest_O_Å": 1.199, "next_O_Å": 1.28, "between_those_O_Å": 2.48, "nearest_O's_metals": "Ga at 1.87 Å (4 O), In at 2.18 Å (5 O), Ga at 2.27 Å (5 O)", "Bader_charge_e": 0.6}], "atoms_within_3.5_Å_of_the_moving_H_xyz": "H 0.00 0.00 0.00; O 0.85 -0.54 -0.65; O -0.91 0.62 0.66; Ga -1.16 1.51 -1.28; Ga 0.31 1.98 1.22; Ga 2.34 -0.49 0.48; O -1.64 -0.27 -1.79; Ga -0.83 -1.91 -1.34; O 0.31 2.43 -0.68; O -1.03 -2.33 0.47; Zn -2.21 -0.77 1.22; O 2.02 1.05 1.46; In 1.84 -0.67 -2.59; O 0.13 -0.91 3.26; O 2.38 -2.15 1.14; In 0.57 -2.71 2.05", "imaginary_wavenumber_cm⁻¹": 932}, "end": {"hydrogen_is": "a hydroxyl", "hydrogen": [{"nearest_O_Å": 1.032, "next_O_Å": 1.53, "between_those_O_Å": 2.55, "nearest_O's_metals": "Ga at 1.86 Å (4 O), In at 2.08 Å (5 O)", "Bader_charge_e": 0.63}]}, "end_over_the_start_eV": {"r²SCAN": 0.14, "HSE06": 0.09, "DD-PBE0": 0.08, "HISS": 0.01, "HSE06, relaxed": 0.09}, "barrier_eV": {"r²SCAN": 0.99, "HSE06": 1.08, "DD-PBE0": 1.1, "HISS": 1.21, "HSE06, relaxed": 1.09}, "barrier's_range_across_methods": {"eV": 0.21, "percent_of_their_mean": 20}, "zero-point_change_eV": -0.13, "rates": {"100 °C": {"prefactor_THz": 190.0, "log10_of_the_rate_per_second": {"r²SCAN": 0.9, "HSE06": -0.3, "DD-PBE0": -0.6, "HISS": -2.0, "HSE06, relaxed": -0.4}, "range_in_decades": 2.9, "H's_rate_over_D's": 4.4}, "250 °C": {"prefactor_THz": 52.0, "log10_of_the_rate_per_second": {"r²SCAN": 4.1, "HSE06": 3.3, "DD-PBE0": 3.1, "HISS": 2.1, "HSE06, relaxed": 3.2}, "range_in_decades": 2.1, "H's_rate_over_D's": 2.8}, "400 °C": {"prefactor_THz": 28.0, "log10_of_the_rate_per_second": {"r²SCAN": 6.0, "HSE06": 5.4, "DD-PBE0": 5.2, "HISS": 4.4, "HSE06, relaxed": 5.3}, "range_in_decades": 1.6, "H's_rate_over_D's": 2.2}}}]}, {"charge": "−1", "start": {"hydrogen_is": "H on metal", "hydrogen": [{"nearest_O_Å": 2.52, "its_metals": "In at 1.89 Å (5 O), In at 2.00 Å (5 O)", "Bader_charge_e": -0.47}]}, "search": "40 relaxations at neighbouring places, 13 NEBs and 19 saddles", "ionising": "It can give electrons to the conduction band, as it becomes a hydroxyl. In r²SCAN the lowest such way found has its top 1.13 eV over the start. That is only an upper bound, and has no rate, since the band lies well over its true edge at this k-point.", "hops": [{"hop": "H moves among the metals", "saddles_on_the_way": 2, "H_moves_Å": [3.93], "film's_change": {"furthest_move": "O by 1.22 Å", "move_over_0.5_Å": "5 O and 2 Zn", "bonds_broken": "3 In–O and 2 Zn–O", "bonds_made": "1 Ga–O and 1 Zn–O"}, "saddle": {"its_unstable_mode_moves_most": "H", "hydrogen": [{"nearest_O_Å": 2.345, "its_metals": "Zn at 1.74 Å (3 O), In at 2.28 Å (5 O), In at 2.35 Å (5 O)", "Bader_charge_e": -0.5}], "atoms_within_3.5_Å_of_the_moving_H_xyz": "H 0.00 0.00 0.00; Zn -0.49 -0.69 -1.53; In -1.33 0.80 1.67; O 0.24 -0.53 2.27; In 2.10 -0.23 1.03; O -0.58 1.19 -2.15; In 0.94 2.18 -1.28; O 1.18 -1.72 -1.87; O 2.32 1.65 0.15; O -1.48 2.47 0.34; O -2.18 -1.57 -1.53; O -2.94 -0.66 1.57; O -0.41 -3.40 0.23; In -2.37 2.03 -1.56", "imaginary_wavenumber_cm⁻¹": 201}, "end": {"hydrogen_is": "H on metal", "hydrogen": [{"nearest_O_Å": 2.435, "its_metals": "In at 1.82 Å (5 O), Zn at 1.87 Å (4 O)", "Bader_charge_e": -0.43}]}, "end_over_the_start_eV": {"r²SCAN": 0.3, "HSE06": 0.47, "DD-PBE0": 0.54, "HISS": 0.84, "HSE06, relaxed": 0.48}, "barrier_eV": {"r²SCAN": 0.63, "HSE06": 0.76, "DD-PBE0": 0.81, "HISS": 1.08, "HSE06, relaxed": 0.76}, "barrier's_range_across_methods": {"eV": 0.46, "percent_of_their_mean": 56}, "zero-point_change_eV": -0.1, "rates": {"100 °C": {"prefactor_THz": 72.0, "log10_of_the_rate_per_second": {"r²SCAN": 5.4, "HSE06": 3.6, "DD-PBE0": 2.9, "HISS": -0.8, "HSE06, relaxed": 3.5}, "range_in_decades": 6.2, "H's_rate_over_D's": 1.4}, "250 °C": {"prefactor_THz": 41.0, "log10_of_the_rate_per_second": {"r²SCAN": 7.6, "HSE06": 6.3, "DD-PBE0": 5.8, "HISS": 3.2, "HSE06, relaxed": 6.3}, "range_in_decades": 4.4, "H's_rate_over_D's": 1.3}, "400 °C": {"prefactor_THz": 32.0, "log10_of_the_rate_per_second": {"r²SCAN": 8.8, "HSE06": 7.8, "DD-PBE0": 7.4, "HISS": 5.4, "HSE06, relaxed": 7.8}, "range_in_decades": 3.4, "H's_rate_over_D's": 1.2}}}]}], "note_on_the_runs": "A run of rough relaxations has up to four, with the time of all and the steps of the longest.", "run_times": ["rough r²SCAN relaxations of a search, in our DFT code, 22 runs (169 atoms): 140 to 637 s each on 8 vCPUs (AMD EPYC).", "rough r²SCAN bands, with their saddles and descents, in our DFT code, 58 runs (169 atoms): 149 to 3,293 s each on 8 vCPUs (AMD EPYC, Intel Xeon).", "r²SCAN saddle search and single point, in our DFT code, 5 runs (169 atoms): 215 to 342 s each on 8 vCPUs (AMD EPYC).", "single points in HSE06, DD-PBE0, HISS, with the search for lower states, in our DFT code, 8 runs (169 atoms): 39 to 52 s each on one H200.", "HSE06 saddle search and single point, in our DFT code, 4 runs (169 atoms): 28 to 39 s each on one H200.", "r²SCAN relaxation and single point, in our DFT code, 4 runs (169 atoms): 190 to 262 s each on 8 vCPUs (AMD EPYC).", "HSE06 relaxation and single point, in our DFT code, 4 runs (169 atoms): 23 to 32 s each on one H200.", "the whole cell's rough r²SCAN force constants, by finite differences, in our DFT code, 6 runs (169 atoms): 169 to 186 s each on one H200.", "the whole cell's rough r²SCAN force constants, by finite differences, in our DFT code (169 atoms): 209 s on one H100.", "single points in r²SCAN, HSE06, DD-PBE0, HISS, with the search for lower states, in our DFT code, 2 runs (169 atoms): 42 to 46 s each on one H100."]}